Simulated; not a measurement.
{"formula": "K2Ce2HfS6", "space_group": "C2/m", "property": "band gap", "method": {"name": "HSE06, without phonons or spin–orbit coupling", "program": "dft", "known_error": "We have no test on such magnets, and in our tests on 44 magnetic insulators of 3d metals HSE06 missed the measured gap by 0.7 eV on average."}, "notes": ["The least direct gap is taken within one spin.", "Spin–orbit coupling, which is left out, splits a partly filled f shell, and may change this gap markedly.", "Coordinates of k are in the reciprocal axes of the conventional cell.", "The remaining notes are on the crystal's structure and ground state.", "r²SCAN leaves the 4f electron of trivalent Ce at the Fermi level, which can make an insulator a metal. A partly filled 4f shell has several states in r²SCAN, and a calculation can end in one that is up to 0.1 eV per atom above the lowest.", "r²SCAN+rVV10 can choose the wrong magnetic order, or give one to a crystal that really has none."], "caution": "The crystal's structure or ground state is in some doubt; see the notes after the results.", "structure": {"cell": {"a": 7.059, "b": 12.006, "c": 7.714, "beta": 108.03}, "sites": [["K", "4g", 0, 0.1719, 0], ["Ce", "4h", 0, 0.3344, 0.5], ["Hf", "2c", 0, 0, 0.5], ["S", "4i", 0.2315, 0, 0.301], ["S", "8j", 0.2201, 0.1533, 0.6993]], "relaxed_in": "r²SCAN+rVV10", "starting_structure": "a calculated one from the Alexandria database"}, "values": {"band_gap_eV": 2.78, "gap_type": "indirect", "valence_top_at": "Γ", "conduction_bottom_at": "zone-boundary point k = (0, 1, 0)", "least_direct_gap_eV": 2.81, "least_direct_gap_at": "zone-boundary point k = (0, 1, 0)", "band_gap_with_spin_orbit_eV": null}, "ground_state": {"method": "r²SCAN+rVV10", "program": "dft", "energy_above_hull_meV_per_atom": 38, "band_gap_eV": 0.56, "band_gap_with_spin_orbit_eV": 0.53, "magnetic_order": "ferromagnetic", "kind_of_order_is_decided_in_this_method": false}, "notes_on_the_results": {"notes": ["Both edges belong to the majority spin.", "HSE06 was started in more than one way, since it can stay in whichever state of an open shell it begins with.", "The run that is given began from a filling of the orbitals that a search in PBEsol+U had found, with a U on the d or f orbitals in its semilocal first stage alone.", "It ends 31 meV per atom below the state that HSE06 reaches from r²SCAN+rVV10's moments alone, on the same structure.", "HSE06 with spin–orbit coupling isn't set up here for magnets. The change that the coupling makes in r²SCAN+rVV10 would leave a gap of 2.74 eV, but what it does to this partly filled shell there needn't hold in HSE06.", "The remaining notes are on the crystal's structure and ground state.", "The magnetic order is undecided, since the lowest states are too close to rank with confidence.", "The magnetic order is in doubt, since the runs that ranked the orders may have filled the orbitals differently.", "Two rougher runs on one structure, from the same starting spins, ended 32 meV per atom apart, probably in different states of the electrons, so the differences between the crystal's magnetic orders are in doubt.", "A run with spin–orbit coupling can settle in several states, so it was started both afresh and from the saved density of a run without the coupling. The start from the density gives the values with the coupling, since it ended 72 meV per Ce atom below the fresh start, which had a gap of 0.60 eV. These starts can't rule out a still lower state. Each run that read the density was on the DFT code, and its time includes a repeat of the run that saved it."]}, "run_times": {"this_property": ["HSE06 single point with band energies, 2 runs (11 atoms, 3×3×3 k-mesh, bands at 6 k-points, spin-polarised): 4.1 to 6.6 min each on 16 vCPUs (Intel Xeon).", "PBEsol+U single point (11 atoms, 8 k-points, spin-polarised): 65 s on 4 vCPUs (Intel Xeon).", "PBEsol+U single point (11 atoms, 8 k-points, spin-polarised): 6 s on 16 vCPUs (Intel Xeon).", "PBEsol+U search for the lowest filling of the orbitals (11 atoms, 8 k-points, spin-polarised, light settings): 23 s on 4 vCPUs (Intel Xeon).", "Together these used 3.0 vCPU-hours."]}}